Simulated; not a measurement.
{"formula": "AlTeSe4", "space_group": "P2/m", "property": "relaxed structure and formation energy", "method": {"name": "r²SCAN+rVV10", "program": "dft", "known_error": "On layered crystals in our tests, it missed measured formation enthalpies by 0.08 eV per atom and volumes by 1.9% on average. Its competing phases and elements may have used any of our builds. Put on one zero, their energies agreed within 0.13 meV per atom in nine of ten, but about one magnetic run in fifty ended in another state."}, "notes": ["The values with spin–orbit coupling rest on a further run, with no atom moved. All the others leave it out.", "The hull is built from a list of measured and predicted phases of these elements, in the same method. Most of those were relaxed by a learned potential and then loosely by DFT, which in a few left the potential's cell as it was.", "The states at the Fermi level are averaged over about 0.1 eV.", "A label such as Se1 counts that element's sites, in the structure's order.", "The formation energy is relative to fcc Al, trigonal Te and trigonal Se.", "Our list of phases has no other structure of this formula, so none was compared."], "values": {"formation_energy_eV_per_atom": -0.342, "energy_above_hull_meV_per_atom": 80, "cohesive_energy_eV_per_atom": 3.18, "band_gap_eV": 0.0, "states_at_fermi_level_per_eV_per_atom": 0.3, "unenhanced_sommerfeld_coefficient_mJ_per_K2_per_mol_of_atoms": 0.7, "density_g_per_cm3": 5.25, "volume_Å3_per_atom": 24.8, "magnetic_order": "none", "formation_energy_with_spin_orbit_eV_per_atom": -0.336, "band_gap_with_spin_orbit_eV": 0.0, "states_at_fermi_level_with_spin_orbit_per_eV_per_atom": 0.31, "dimensions_of_bonding": 2, "is_polar": false, "nearest_neighbours_Å": {"Al–Se": 2.57, "Te–Se": 2.71}, "neighbours": {"Al": "6 Se at 2.57 Å [AlSe₆ octahedron, angles 86 to 94°]", "Te": "6 Se (2 at 2.71 and 4 at 2.74 Å) [TeSe₆ octahedron, angles 85 to 95°]", "Se1": "1 Al at 2.57 Å and 2 Te at 2.74 Å", "Se2": "2 Al at 2.57 Å and 1 Te at 2.71 Å"}, "shortest_distances_of_other_pairs_Å": {"Al–Al": 3.7}, "lowest_mixture_of_other_formulas": [{"formula": "Al2TeSe4", "space_group": "I4/m", "share_of_atoms": 0.583, "formation_energy_eV_per_atom": -0.718, "structure_is_from": "Alexandria"}, {"formula": "TeSe2", "space_group": "C2", "share_of_atoms": 0.25, "formation_energy_eV_per_atom": -0.014, "structure_is_from": "the Materials Project"}, {"formula": "Se", "share_of_atoms": 0.167}], "energy_above_that_mixture_meV_per_atom": 80}, "structure": {"cell": {"a": 6.47, "b": 3.704, "c": 6.594, "beta": 109.67}, "sites": [["Al", "1a", 0, 0, 0], ["Te", "1e", 0.5, 0.5, 0], ["Se", "2m", 0.2216, 0, 0.7417], ["Se", "2n", 0.2321, 0.5, 0.2402]], "relaxed_in": "r²SCAN+rVV10", "before_relaxation": {"source": "a calculated one from the Alexandria database", "space_group": "P2/m", "cell": {"a": 6.502, "b": 3.747, "c": 7.189, "beta": 107.19}, "sites": [["Al", "1a", 0, 0, 0], ["Te", "1e", 0.5, 0.5, 0], ["Se", "2m", 0.2306, 0, 0.7651], ["Se", "2n", 0.2196, 0.5, 0.22]]}}, "notes_on_the_results": {"notes": ["DFT reaches this structure both by itself and after a learned potential has taken the relaxation's first steps. No distortion of lower symmetry was looked for, except any that an order of spins or orbitals brings, so the crystal may be unstable against one.", "Through its 6 Se, Al shares edges with 2 Al and 4 Te. Through its 6 Se, Te shares edges with 4 Al and 2 Te.", "The strongest bonds, judged by their lengths, form layers, and the shortest contact between those is Se–Se at 3.50 Å.", "No moments survive from a start with parallel spins."]}, "run_times": {"relaxation_and_ground_state": ["The learned potential PET-MAD, first guess at the structure, which DFT may not use (6 atoms): 12 s on 4 vCPUs (Intel Xeon).", "r²SCAN+rVV10 single point, 3 runs (6 atoms): from 8 s (54 k-points, spin-polarised) to 9 s (240 k-points, light settings) on 4 vCPUs (AMD EPYC), summing to 25 s.", "r²SCAN+rVV10 single point (6 atoms, 240 k-points, spin-polarised, light settings): 6 s on 16 vCPUs (AMD EPYC).", "r²SCAN+rVV10 relaxation, 3 runs (6 atoms): from 8 s (96 k-points, 7 steps) to 40 s (616 k-points, 8 steps) on 16 vCPUs, summing to 64 s.", "r²SCAN+rVV10 relaxation (6 atoms, 96 k-points, 6 steps): 10 s on 4 vCPUs (AMD EPYC).", "r²SCAN+rVV10 single point with band energies (6 atoms, 324 k-points, bands at 394 k-points): 11 s on 16 vCPUs (AMD EPYC).", "r²SCAN+rVV10 single point with density of states (6 atoms, 128 k-points, 1,024-point k-mesh for the density of states): 7 s on 16 vCPUs (AMD EPYC).", "r²SCAN+rVV10+SOC single point with density of states (6 atoms, 128 k-points, 1,024-point k-mesh for the density of states): 25 s on 16 vCPUs (AMD EPYC).", "Together these used 33 vCPU-minutes."]}}